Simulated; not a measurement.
{"formula": "CuZnP2O7", "space_group": "P-1", "property": "lattice thermal conductivity", "of": {"temperature_K": 300}, "method": {"name": "the phonons' Boltzmann equation with three-phonon, four-phonon and isotope scattering but none by spins, and wave-like tunnelling between branches, on forces from r²SCAN", "program": "The DFT code, phono3py 4.13 and FourPhonon 1.3, with our own scripts for the force constants", "known_error": "In our test of r²SCAN near 300 K on 44 crystals that are bonded in three dimensions, it lay typically 13% above single crystals' measured values and 50% above polycrystals', and one in ten was off by a factor of 2. None of those was a metal or a magnet, or held hydrogen."}, "notes": ["The crystal is taken as perfectly ordered, and any mixing of its elements on one kind of site, as in a solid solution, would usually lower the conductivity, and greatly if their masses differ widely.", "The conductivity is a mean over directions, for the perfect lattice as it is at 0 K, whether or not that survives to this temperature.", "The force constants were fitted to the forces in 70 randomly displaced supercells, with Born charges found by perturbation theory with PBEsol+U, on the crystal as relaxed in that, with a U of 7 eV on Cu.", "The forces are those of the antiferromagnetic state that was calculated, at 0 K. Heat that the spins carry is left out, and so is their scattering of phonons. That scattering would lower the lattice's part, above all where the spins are disordered. In our test at 300 K, MnF₂, MnO and MnTe, and NiO and Fe₂O₃ with a U, came out at 0.7 to 1.4 times their measured conductivities, but Cr₂O₃ at 3.4 times.", "The strongest bonds set the cubic forces' share, which says little of a loosely held atom.", "The carriers' medians are weighted by the heat that each mode carries, and that of the free path needn't be the product of the other two. These medians follow whichever modes still carry the heat, so more scattering can raise them.", "The carriers' speed along a direction is only its part that way, and the figures that name no direction are of the mean.", "Branches are counted from the lowest at each wavevector.", "The phonons' mesh has 343 wavevectors, and a listed mode's share of the heat is that of all its equivalent wavevectors together. The modes nearest Γ also stand for the longer waves that the mesh misses, so their shares, and those of the lowest frequencies, depend on the mesh.", "Tunnelling between branches is in the conductivity, and is left out of the shares of the heat and of the medians.", "An element's sites are numbered in the order in which the structure lists them.", "The heat capacity and the diffusivity too are the vibrations' alone.", "Wavevectors q are in the reciprocal axes of the conventional cell.", "The remaining notes are on the crystal's structure and ground state.", "r²SCAN can choose the wrong magnetic order, or give one to a crystal that really has none."], "caution": "The crystal's structure or ground state is in some doubt; see the notes after the results.", "values": {"conductivity_W_per_m_K": 4.5, "conductivity_by_axis_W_per_m_K": {"a": 5.4, "b": 5.5, "c": 3.2}, "principal_conductivities_W_per_m_K": [2.5, 5.3, 5.7], "isotopically_pure_conductivity_W_per_m_K": 4.6, "conductivity_in_100_nm_grains_W_per_m_K": 3.2, "conductivity_by_axis_within_one_100_nm_grain_W_per_m_K": {"a": 4.0, "b": 4.0, "c": 2.2}, "frequency_below_which_heat_is_carried_in_100_nm_grains_cm-1": {"50%": 72, "90%": 222}, "percent_of_heat_by_the_lowest_three_branches_in_100_nm_grains": 63, "lattice_thermal_diffusivity_mm2_per_s": 1.9, "isochoric_heat_capacity_MJ_per_m3_K": 2.44, "heat_carriers": {"median_free_path_nm": 28, "median_speed_km_per_s": 2.9, "median_lifetime_ps": 8.0, "percent_of_heat_capacity_that_carries_half_the_heat": 0.79}, "heat_carriers_along_the_best_direction": {"median_speed_km_per_s": 2.2, "median_lifetime_ps": 7.6, "percent_of_heat_capacity_that_carries_half_the_heat": 0.68}, "heat_carriers_along_the_worst_direction": {"median_speed_km_per_s": 1.6, "median_lifetime_ps": 11, "percent_of_heat_capacity_that_carries_half_the_heat": 0.33}, "frequency_below_which_heat_is_carried_cm-1": {"50%": 59, "90%": 179}, "percent_of_heat_by_frequency_cm-1": {"0 to 50": 37, "50 to 100": 40, "100 to 150": 10, "150 to 200": 5, "200 to 250": 3, "250 to 300": 2, "over 300": 4}, "percent_of_heat_by_branch": {"1": 25, "2": 32, "3": 17, "4": 3, "5": 3, "6": 2, "7 to 66": 20}, "modes_that_carry_the_most_heat": [{"branch": 2, "at": "q = (1/7, 0, 0)", "equivalent_wavevectors": 2, "frequency_cm-1": 31, "speed_km_per_s": 3.7, "lifetime_ps": 74, "percent_of_heat": 4.6}, {"branch": 2, "at": "q = (0, 1/7, 0)", "equivalent_wavevectors": 2, "frequency_cm-1": 30, "speed_km_per_s": 3.7, "lifetime_ps": 70, "percent_of_heat": 4.1}, {"branch": 2, "at": "q = (0, 0, 1/7)", "equivalent_wavevectors": 2, "frequency_cm-1": 21, "speed_km_per_s": 2.9, "lifetime_ps": 100, "percent_of_heat": 3.3}, {"branch": 1, "at": "q = (1/7, 0, 0)", "equivalent_wavevectors": 2, "frequency_cm-1": 24, "speed_km_per_s": 3.5, "lifetime_ps": 43, "percent_of_heat": 2.4}, {"branch": 2, "at": "q = (1/7, 0, 1/7)", "equivalent_wavevectors": 2, "frequency_cm-1": 34, "speed_km_per_s": 3.6, "lifetime_ps": 42, "percent_of_heat": 2.3}, {"branch": 2, "at": "q = (0, 1/7, 1/7)", "equivalent_wavevectors": 2, "frequency_cm-1": 34, "speed_km_per_s": 3.7, "lifetime_ps": 31, "percent_of_heat": 1.8}, {"branch": 3, "at": "q = (0, 1/7, 0)", "equivalent_wavevectors": 2, "frequency_cm-1": 52, "speed_km_per_s": 6.5, "lifetime_ps": 9.1, "percent_of_heat": 1.6}, {"branch": 3, "at": "q = (0, 0, 1/7)", "equivalent_wavevectors": 2, "frequency_cm-1": 33, "speed_km_per_s": 4.5, "lifetime_ps": 20, "percent_of_heat": 1.5}], "heat_capacity_weighted_anharmonic_linewidth_percent_of_frequency": 2.1, "cubic_forces_at_classical_thermal_displacements_percent_of_harmonic": 13, "four_phonon_percent_of_heat_carrying_phonons_scattering": 10, "tunnelling_percent_of_conductivity": 9}, "structure": {"cell": {"a": 6.08, "b": 6.279, "c": 7.112, "alpha": 69.68, "beta": 75.96, "gamma": 80.83}, "sites": [["Cu", "2i", 0.1617, 0.0939, 0.2763], ["Zn", "2i", 0.4403, 0.285, 0.6986], ["P", "2i", 0.1002, 0.6388, 0.174], ["P", "2i", 0.3418, 0.7895, 0.7355], ["O", "2i", 0.1027, 0.3943, 0.3093], ["O", "2i", 0.1311, 0.248, 0.8659], ["O", "2i", 0.1528, 0.9486, 0.6451], ["O", "2i", 0.2352, 0.7849, 0.2344], ["O", "2i", 0.25, 0.6225, 0.9557], ["O", "2i", 0.4561, 0.6301, 0.6138], ["O", "2i", 0.4888, 0.0663, 0.2445]], "relaxed_in": "r²SCAN", "starting_structure": "a calculated one from the Alexandria database"}, "ground_state": {"method": "r²SCAN", "program": "dft", "energy_above_hull_meV_per_atom": 10, "magnetic_order": "antiferromagnetic"}, "notes_on_the_results": {"notes": ["The direction of the lowest principal value lies 18° from the normal to a and b.", "The conductivity would be 11% higher without four-phonon scattering, and unchanged in the relaxation-time approximation.", "Our own correction for the longest sound waves, which phono3py's mesh samples poorly, gives 15% of the conductivity.", "The grains' walls are taken to scatter every phonon. The conductivity in grains includes 0.40 W/(m K) of tunnelling, which was calculated again with the walls' scattering added to the modes' widths. The values by axis within one grain include tunnelling.", "Tunnelling isn't calculated again for the mean values without four-phonon scattering and with one isotope of each element, but is held at 0.40 W/(m K).", "By the fitted force constants, the lowest optical mode at Γ is 72 cm⁻¹, with 37% of its kinetic energy on O (10% on O1), 26% on Cu, 23% on Zn and 14% on P; and the lowest mode of the waves that double the cell, at q = (0, 0, 1/2), is 37 cm⁻¹, with 38% of its kinetic energy on O, 29% on Zn, 20% on Cu and 13% on P. Under 40 cm⁻¹ the fit can be off by tens of cm⁻¹, and can hide a weak instability. A mode can be low because its atoms are heavy, so these shares needn't show which atom is held most loosely.", "A separate calculation of its harmonic spectrum, by frozen waves, found no imaginary mode at its own wavevectors.", "The remaining notes are on the crystal's structure and ground state.", "The crystal lies 10 meV per atom above another structure of this formula, one from the Materials Project in space group P-1 too but with its atoms arranged differently.", "Without a U, the gap in r²SCAN of a compound with moments on an open d shell can be several times too narrow."]}, "run_times": {"this_property": ["Drawing of randomly displaced supercells: 5 s on 4 vCPUs (AMD EPYC).", "r²SCAN single point, 74 runs (spin-polarised): from 30 s (132 atoms, 4 k-points) to 4.2 min (220 atoms, 9 k-points) on 16 vCPUs, summing to 2.4 h.", "PBEsol+U single point, 3 runs (44 atoms, spin-polarised): from 18 s (24 k-points) to 55 s (90 k-points) on 16 vCPUs (Intel Xeon), summing to 96 s.", "PBEsol+U search for the lowest filling of the orbitals (44 atoms, 8 k-points, spin-polarised, light settings): 77 s on 4 vCPUs (Intel Xeon).", "PBEsol+U relaxation (44 atoms, 24 k-points, spin-polarised, 8 steps): 53 s on 16 vCPUs (Intel Xeon).", "PBEsol+U single point with band energies, 3 runs (44 atoms, 90 k-points, spin-polarised): from 94 s (bands at 45 k-points) to 2.4 min (bands at 107 k-points) on 16 vCPUs (Intel Xeon), summing to 5.6 min.", "PBEsol+U DFPT permittivity and Born charges with their ground state (44 atoms, 36 k-points, further k-points of its own for the field's response, spin-polarised): 4.3 min on 16 vCPUs (Intel Xeon).", "phono3py and FourPhonon, phonon Boltzmann transport with three-phonon scattering and randomly sampled four-phonon processes, after a fit of force constants to given forces (22 atoms, 343 three-phonon q-points): 30 min on 16 vCPUs (AMD EPYC).", "Together these used 50 vCPU-hours."]}}